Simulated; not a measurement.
{"formula": "Sc2MgTiC", "space_group": "P4/mmm", "property": "optical response and colour of a metal", "method": {"name": "r²SCAN", "program": "dft", "known_error": "In our tests on 21 metals, its reflectance near 633 nm missed the measured one by 4 percentage points in the median, but by 19 to 28 in copper, TiN and AuAl₂, and in an earlier test by 38 in VN."}, "notes": ["The spectrum is that of independent particles, without local fields or spin–orbit coupling. The free electrons' damping isn't calculated, but taken as 0.1 eV. The transitions between bands are smeared by 0.1 eV, and their lifetimes, which would smooth peaks and dips, are left out.", "A reflectance is a flat surface's at normal incidence, and the colour is that of its mirror reflection in daylight. They and ε are means over polarisations. The film is free-standing and has that mean ε, and the sunlight is AM1.5G. The sphere is far smaller than the wavelength, and a value for a range is a mean over photon energy.", "These are the figures of the magnetic order that is given, and can change much with that order. The plasma energy and colour can be far off if the moments are false.", "The lowest plasmon is taken as the first energy at which ε₁ rises through zero with an ε₂ under 2, or under 5 if that zero is sharp. The strongest peak of energy loss can lie far higher. Over 8 eV ε₁ often grazes zero, so the plasmon can be many eV wide, and another zero could have counted. Its energy hasn't been tested against measurement."], "caution": "The crystal's structure or ground state is in some doubt; see the notes after the results.", "values": {"unscreened_plasma_energy_of_free_electrons_eV": 1.86, "least_unscreened_plasma_energy_over_polarisations_eV": 1.46, "polarisation_of_plasmon_and_onset": "along c", "lowest_plasmon_eV": 13.94, "interband_onset_eV": null, "reflectance_percent": {"450 nm": 49, "550 nm": 47, "633 nm": 47, "650 nm": 47}, "permittivity_at_633_nm": {"ε1": 6.3, "ε2": 17}, "interband_ε2": {"0.5 eV": 30, "0.75 eV": 22, "1 eV": 21, "1.25 eV": 21, "1.5 eV": 15, "2 eV": 17, "3 eV": 12, "5 eV": 7.7}, "colour_CIELAB": {"L*": 74, "a*": 3, "b*": -2, "C*": 3}, "sunlight_absorbed_by_an_opaque_piece_percent": 52, "daylight_through_a_10_nm_film_percent": 28, "width_of_hyperbolic_range_eV": 0.0, "absorption_of_a_small_sphere_in_water_um2_per_um3": {"400 to 700 nm": 16, "700 to 1350 nm": 6.2}, "mean_interband_ε2_from_800_to_2500_nm": 21}, "structure": {"cell": {"a": 4.607, "c": 4.264}, "sites": [["Sc", "2e", 0, 0.5, 0.5], ["Mg", "1a", 0, 0, 0], ["Ti", "1c", 0.5, 0.5, 0], ["C", "1d", 0.5, 0.5, 0.5]], "relaxed_in": "r²SCAN", "starting_structure": "a calculated one from the Alexandria database"}, "ground_state": {"method": "r²SCAN", "program": "dft", "energy_above_hull_meV_per_atom": 77, "magnetic_order": "antiferromagnetic"}, "notes_on_the_results": {"notes": ["The free electrons' plasma energy is 1.86 eV (1.6 across c and 2.3 along c). The plasmon is given for light polarised along c, where the crystal conducts best. That polarisation's ε₁ first rises through zero at 0.93 eV, but with an ε₂ of 15 that is too damped to count as a plasmon. The lowest zero that is sharp, or has little loss, is the plasmon at 13.94 eV. By axis, the lowest plasmons are: 7.89 eV (a zero at 0.19 eV is too damped) across c and none under 8 eV (a zero at 0.93 eV is too damped) along c.", "Up to 8 eV, the mean ε₂ of the transitions between bands has a local peak of 8.7 at 5.5 eV. For light polarised along c, the ε₂ of the transitions between bands is already over 1 at 0.3 eV, the lowest energy that is looked at, so no onset is given. A clear window, in which it stays under 1 just above the plasmon, is looked for only where the plasmon lies under 5 eV.", "At 633 nm, depending on the polarisation, the reflectance runs from 45 to 49%, a contrast of 4 points.", "Between 0.5 and 5 eV, a small sphere of it in water absorbs with its most prominent peak at 3.52 eV, where its cross-section for each volume is 55 μm² per μm³ and ε is −1.8 + 5.2i for the polarisation that absorbs most. The sphere's plasmon needs ε₁ near −3.5 and a small ε₂.", "From 4.49 eV to 5.49 eV, ε₁ is negative for one polarisation and positive for another, and that is the widest of several such stretches. But to count as hyperbolic it has to be larger in size than ε₂ in both, and no such range is 0.05 eV wide. Within that stretch it comes nearest at 5.26 eV, where ε is 1.8 + 7.4i across c and −1.9 + 7.3i along c.", "The remaining notes are on the crystal's structure and ground state.", "Only some starts reach its moments, and DFT often gives such a metal moments that the real one lacks, so this one's may not be real."]}, "run_times": {"this_property": ["r²SCAN single point with independent-particle optics (10 atoms, 504 k-points, 126-point k-mesh for the optics, 134 bands, k·p interpolation between the k-points, spin-polarised): 67 s on 16 vCPUs (Intel Xeon)."]}}